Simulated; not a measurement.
{"material": "amorphous Si₈₄Ca₉B₇ oxide", "family": "silicate glasses and oxynitrides", "design": {"base": "Si", "second": "Ca", "second_percent": 9, "third": "B", "third_percent": 7, "fourth": null, "fourth_percent": 0, "nitrogen": 0}, "nominal_atomic_percent": {"B": 2.43, "Ca": 3.13, "O": 65.22, "Si": 29.22}, "method": "The learned potential PET-MAD-S 1.6 cooled 6 melts of about 99 atoms (starting temperature 4300 to 4500 K) at 120 K/ps, with its pressure corrected to DFT's, to 45% of their starting temperature, and then to 300 K in a few ps. r²SCAN+rVV10 then relaxed each glass's atoms and volume at 0 K. Springs kept the hot anions from pairing. So fast a quench leaves more disorder than a real glass has, and the composition may really crystallise or unmix. VASP then calculated the cells in r²SCAN+rVV10 at one k-point, without spin. A cell counts as relaxed if no force is over 0.15 eV/Å. A learned potential proposes how the ions follow a strain or a field, and directions in which it slides are pinned. That can leave one cell's modulus a fifth too high. The moduli are Voigt's averages, an upper bound. Neighbours are counted within 1.32 times the cation's usual distance to its three nearest anions, and their means are over the cations. The mean bond length averages each kind of bond's median. The formation energy is from the elements' crystals and molecules, whose runs had their own cutoff and k-meshes, with no correction. The electrons' responses are plain r²SCAN's. The spectrum is of independent electrons on a finer mesh, with the empty bands raised by HSE06's shift. Tauc's line is fitted where α is 30,000 to 200,000 per cm, and no gap is given where it ends well below the cells' lowest transitions. The index is at 633 nm, from ε∞ in a finite field, with that spectrum's dispersion.", "check_against_measurements": {"summary": "Against measurements on dense films and bulk glasses of oxides and oxynitrides, this method's mean error, and its root-mean-square error in a change, were: density 1% low and 5% (45 cases); Young's modulus 18% low and 21% (29 cases); index 1% high and 3% (34 cases); dielectric constant κ 3% low and 37% (76 cases); Tauc gap 13% low and 23% (31 cases, and 1 with no value). Over amorphous materials of all sorts, they were 1% high and 2% for 50 bond lengths, and 1% high and 13% for 53 coordination numbers. No formation energy or thermal conductivity was compared.", "properties": {"density": {"bar": "met", "least_change_taken_as_resolved": "12%"}, "Young's modulus": {"bar": "missed, with an error in a change of 21% (23% among films), against a bar of 11% and 64% for predicting no change", "least_change_taken_as_resolved": "26%"}, "refractive index": {"bar": "missed, with an error in a change of 4.1% among films, against a bar of 3.5% and 19% for predicting no change", "least_change_taken_as_resolved": "7%"}, "dielectric constant κ": {"bar": "missed, with an error in a change of 37% (45% among films), against a bar of 15% and 90% for predicting no change", "least_change_taken_as_resolved": "57%"}, "Tauc gap": {"bar": "missed, with an error in a change of 23%, against a bar of 9% and 39% for predicting no change", "least_change_taken_as_resolved": "26%"}, "mean bond length": {"bar": "missed, with an error in a change of 2.7% among films, against a bar of 2% and 22% for predicting no change", "least_change_taken_as_resolved": "4%"}, "mean coordination number": {"bar": "missed, with an error in a change of 13% (15% among films), against a bar of 10% and 69% for predicting no change", "least_change_taken_as_resolved": "17%"}}}, "density_g_per_cm3": {"mean": 2.329, "standard_error": 0.054, "cells": 6}, "youngs_modulus_gpa": {"mean": 61.956, "standard_error": 4.21, "cells": 6}, "refractive_index": {"mean": 1.484, "standard_error": 0.008, "cells": 4}, "static_dielectric_constant": {"mean": 4.542, "standard_error": 0.103, "cells": 4}, "tauc_gap_ev": {"mean": 7.381, "standard_error": 0.035, "cells": 4}, "mean_coordination": {"mean": 4.087, "standard_error": 0.04, "cells": 6}, "mean_bond_length_angstrom": {"mean": 1.702, "standard_error": 0.015, "cells": 6}, "formation_energy_ev_per_atom": {"mean": -2.976, "standard_error": 0.003, "cells": 6}, "reuss_lower_bound_on_youngs_modulus_gpa": 52.113, "neighbours": {"B": {"O": {"number": 3.214, "median_distance_angstrom": 1.37}}, "Ca": {"O": {"number": 5.421, "median_distance_angstrom": 2.397}}, "O": {"B": {"number": 0.116, "median_distance_angstrom": 1.37}, "Ca": {"number": 0.265, "median_distance_angstrom": 2.397}, "Si": {"number": 1.799, "median_distance_angstrom": 1.62}}, "Si": {"O": {"number": 4.011, "median_distance_angstrom": 1.62}}}, "spectrum": {"note": "Near and below the gap it includes the defect states that so fast a quench leaves.", "photon_energy_ev": [6.4, 6.9, 7.4, 7.9, 8.4, 8.9, 9.4, 9.9, 10.4], "epsilon_2": [0.01, 0.03, 0.052, 0.091, 0.21, 0.43, 0.727, 0.972, 1.319]}, "notes_on_the_results": {"remarks": ["HSE06's highest filled and lowest empty levels at Γ, which may be a defect's, lie 6.15, 5.96, 5.80, 5.97 eV apart in the cells. It puts the six levels on each side of the gap 1.12 eV further apart, on average, than r²SCAN does.", "Tauc's line is fitted to the cells' mean r²SCAN spectrum of independent electrons, raised by that much, where α is 30,000 to 200,000 cm⁻¹. α first reaches 10,000 cm⁻¹ at 7.15 eV and 100,000 cm⁻¹ at 8.85 eV.", "The cells' own indices are 1.490, 1.465, 1.478, 1.504, and those cells' mean density is 2.259 g/cm³."]}, "run_times": ["melt and quench on the learned potential PET-MAD-S 1.6 (with VASP's single points, to correct its pressure), 6 runs (98 to 101 atoms): 6,092 to 7,517 s each on 4 vCPUs (AMD EPYC).", "r²SCAN+rVV10 relaxation in VASP, 6 runs (98 to 101 atoms): 353 to 697 s each on 16 vCPUs (AMD EPYC).", "r²SCAN response to a field in VASP, 4 runs (98 to 101 atoms): 986 to 2,125 s each on 16 vCPUs (AMD EPYC, Intel Xeon).", "r²SCAN+rVV10 force constants in VASP, 4 runs (98 to 101 atoms): 463 to 660 s each on 16 vCPUs (AMD EPYC, Intel Xeon).", "r²SCAN+rVV10 elastic constants in VASP, 6 runs (98 to 101 atoms): 767 to 1,673 s each on 16 vCPUs (AMD EPYC, Intel Xeon).", "HSE06 levels in VASP, 4 runs (98 to 101 atoms): 127 to 193 s each on 16 vCPUs (AMD EPYC, Intel Xeon).", "r²SCAN optical spectrum in VASP, 4 runs (98 to 101 atoms): 477 to 754 s each on 16 vCPUs (AMD EPYC).", "r²SCAN response to a field in VASP (again, by damped steps, as the Born charges had missed their sum rule) (98 atoms): 1,098 s on 16 vCPUs (Intel Xeon)."]}